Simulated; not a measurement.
{"material": "Bi on BeTe(001)", "family": "semiconductors under one contact", "design": {"semiconductor": "BeTe", "face": "(001)", "contact": "Bi"}, "name": "Bi on BeTe(001)", "semiconductor": "BeTe", "semiconductor_face": "(001)", "contact": "Bi", "contact_structure": "arsenic type", "contact_space_group": "R-3m", "spin": "none, so any magnetic order is left out", "terminating_element": null, "segregated_element": null, "method": "Periodic cells of alternating semiconductor and contact, each with two interfaces and its own orientation of the contact, which takes the strain. The learned potential PET-MAD chose each cell's endings and arrangement. Our DFT code then relaxed all but the semiconductor's middle in r²SCAN (PAW, 480 eV). A barrier joins r²SCAN's Fermi level to the bulk's HSE06 band edges through the electrostatic potential in that middle, with spin–orbit coupling in the valence edge. It and the interface energy are means of the cell's two interfaces. The interface energy is against the bulk semiconductor and the strained contact, whose strain energy is the learned potential's, at the chemical potentials given, which are in the middle of any range that is left free, and against the pure element for any added atoms. That with no reservoir has each cell at the potentials that favour it least, of those that the two crystals allow. A relaxation has settled once its forces are under 0.12 eV/Å and the next step promises under 0.03 eV, or once they are under 0.35 eV/Å and two steps have gained under 0.03 eV.", "check_against_measurements": {"summary": "The calculated electron barriers were compared with 84 published values, for cleanly laid metals and a few silicides on 16 semiconductors, and their difference between two semiconductors under one contact was 0.42 eV off (root mean square), or 0.38 eV without two partly finished cases. Diamond, SiC, GaN and ZnO were then set aside, as their barriers had been 0.6 to 1.2 eV off in separate checks of changing the contact, and on the other eleven it was 0.30 eV off, against 0.58 eV for predicting none, with barriers that were 0.16 eV too low on average, and nearly 0.4 eV on ZnS, ZnTe and CdTe. The difference between two contacts on one III–V crystal was worse than predicting none, and so was that between two nitrides or other such compounds on Si or Ge. On Ge, counting a later comparison, six of the seven contacts that were calculated under 0.35 eV measure 0.49 to 0.60. The ordered alloys, InAs, GaSb, AlSb, AlP, BP, BAs, BeTe, CdSe, the polar faces of CdS, compound contacts on any of these but Si and Ge, hole barriers, interface energies and the effect of changing the face are unchecked.", "properties": {"electron barrier": {"bar": "missed, with an error in a change of 0.42 eV, against a bar of 0.40 and 1.50 for predicting no change, once two partly finished cases are counted", "least_change_taken_as_resolved": "0.45 eV"}}, "failed": {"a barrier's change between two contacts on one III–V crystal": "an error in a change of 0.22 eV, against a bar of 0.40 and 0.17 for predicting no change", "a barrier's change between two nitrides or other such compounds on Si or Ge": "an error in a change of 0.36 eV, against a bar of 0.40 and 0.26 for predicting no change"}}, "notes": ["every interface is clean and at 0 K; the search lets the outer 3 to 4 Å of each crystal mix, which for a reactive metal can take up most or all of the contact, as that may be only 11 Å thick", "the search is short and can miss the lowest arrangement, and the barriers have no image lowering or band bending", "the k-mesh is shifted to leave out the zone's centre, so states at a band's very edge aren't sampled; a negative barrier means that the Fermi level lies in the band, and its size is rough", "VASP supplied the band edges' small steps from the k-mesh to the true extrema, and the spin–orbit shift"], "caution": "Some of these results are doubtful; see the notes after them.", "electron_barrier_eV": 2.01, "hole_barrier_eV": 0.4, "hse06_band_gap_eV": 2.41, "interface_energy_J_per_m2": 0.6, "interface_energy_with_no_reservoir_J_per_m2": 0.81, "values_are": "means over the cells", "cells_without_a_result": 0, "barrier_standard_error_eV": 0.07, "barrier_standard_error_is": "from the 0.14 eV by which such a contact's cells usually scatter", "chemical_potentials_against_the_elements_eV": {"Be": -0.47, "Te": -0.47, "Bi": 0.0}, "cells": [{"contact_face": "(11-20)", "contact_strains_percent": [2.0, -3.3], "area_angstrom2": 96.1, "formula": "Be48Bi30Te54", "electron_barrier_eV": 2.06, "hole_barrier_eV": 0.34, "interface_energy_J_per_m2": 0.59, "k_mesh": [4, 2, 1], "largest_force_eV_per_angstrom": 0.061, "relaxation_settled": true, "thickest_mixed_layer_angstrom": 0.0, "contact_atoms": 30, "contact_atoms_over_3.6_angstrom_from_the_semiconductors": 25, "structure_from_the_learned_potential": {"lattice_angstrom": [[8.005, 0.0, 0.0], [0.0, 12.007, 0.0], [2.324, 5.199, 37.764]], "species": ["Bi", "Bi", "Bi", "Bi", "Bi", "Bi", "Bi", "Bi", "Te", "Te", "Te", "Te", "Te", "Te", "Be", "Be", "Be", "Be", "Be", "Be", "Te", "Te", "Te", "Te", "Te", "Te", "Be", "Be", "Be", "Be", "Be", "Be", "Te", "Te", "Te", "Te", "Te", "Te", "Be", "Be", "Be", "Be", "Be", "Be", "Te", "Te", "Te", "Te", "Te", "Te", "Be", "Be", "Be", "Be", "Be", "Be", "Te", "Te", "Te", "Te", "Te", "Te", "Be", "Be", "Be", "Be", "Be", "Be", "Te", "Te", "Te", "Te", "Te", "Te", "Be", "Be", "Be", "Be", "Be", "Be", "Te", "Te", "Te", "Te", "Te", "Te", "Be", "Be", "Be", "Be", "Be", "Be", "Te", "Te", "Te", "Te", "Te", "Te", "Be", "Be", "Be", "Be", "Be", "Be", "Te", "Te", "Te", "Te", "Te", "Te", "Bi", "Bi", "Bi", "Bi", "Bi", "Bi", "Bi", "Bi", "Bi", "Bi", "Bi", "Bi", "Bi", "Bi", "Bi", "Bi", "Bi", "Bi", "Bi", "Bi", "Bi", "Bi"], "cartesian_positions_angstrom": [[2.33, 9.965, -15.431], [7.438, 12.119, -15.631], [2.201, 4.14, -15.015], [7.749, 5.978, -15.05], [4.732, 8.141, -15.096], [4.938, 1.79, -15.352], [0.574, 0.032, -12.735], [3.661, 0.128, -12.895], [0.015, 9.254, -11.409], [3.999, 9.322, -11.39], [0.029, 2.567, -11.375], [8.014, 6.265, -11.264], [3.998, 6.3, -11.309], [3.995, 2.548, -11.308], [6.016, 9.776, -9.984], [1.997, 9.767, -9.963], [6.028, 2.089, -9.99], [5.988, 6.091, -9.866], [2.022, 6.096, -9.85], [1.993, 2.159, -9.937], [6.018, 11.952, -8.708], [1.998, 11.97, -8.698], [6.006, 4.038, -8.474], [6.004, 7.992, -8.341], [2.003, 4.07, -8.431], [2.006, 7.994, -8.324], [8.009, 11.988, -7.208], [4.007, 11.99, -7.222], [7.998, 4.016, -7.051], [4.011, 4.011, -7.051], [4.009, 8.014, -6.973], [8.003, 8.013, -6.975], [4.006, 1.967, -5.704], [4.008, 5.991, -5.614], [4.005, 10.055, -5.66], [-0.001, 1.971, -5.702], [-0.004, 5.993, -5.612], [-0.0, 10.05, -5.657], [6.004, 10.006, -4.245], [6.004, 2.001, -4.245], [6.004, 6.004, -4.245], [2.001, 10.006, -4.245], [2.001, 2.001, -4.245], [2.001, 6.004, -4.245], [6.004, 12.007, -2.83], [6.004, 4.002, -2.83], [6.004, 8.005, -2.83], [2.001, 12.007, -2.83], [2.001, 4.002, -2.83], [2.001, 8.005, -2.83], [0.0, 8.005, -1.415], [0.0, 0.0, -1.415], [0.0, 4.002, -1.415], [4.002, 8.005, -1.415], [4.002, 0.0, -1.415], [4.002, 4.002, -1.415], [0.0, 10.006, 0.0], [0.0, 2.001, 0.0], [0.0, 6.004, 0.0], [4.002, 10.006, 0.0], [4.002, 2.001, 0.0], [4.002, 6.004, 0.0], [2.001, 6.004, 1.415], [2.001, 10.006, 1.415], [2.001, 2.001, 1.415], [6.004, 6.004, 1.415], [6.004, 10.006, 1.415], [6.004, 2.001, 1.415], [2.001, 8.005, 2.83], [2.001, 12.007, 2.83], [2.001, 4.002, 2.83], [6.004, 8.005, 2.83], [6.004, 12.007, 2.83], [6.004, 4.002, 2.83], [4.002, 4.002, 4.245], [4.002, 8.005, 4.245], [4.002, 0.0, 4.245], [8.005, 4.002, 4.245], [8.005, 8.005, 4.245], [8.005, 0.0, 4.245], [3.993, 5.996, 5.657], [3.996, 10.013, 5.652], [4.001, 2.002, 5.663], [0.006, 5.993, 5.657], [0.004, 10.007, 5.649], [8.002, 2.005, 5.663], [6.0, 5.977, 7.06], [6.003, 10.043, 7.056], [1.997, 9.988, 7.083], [6.0, 2.007, 7.088], [1.998, 2.001, 7.091], [1.998, 6.005, 7.099], [6.001, 8.009, 8.405], [1.988, 11.99, 8.484], [2.001, 7.999, 8.508], [6.017, 0.021, 8.51], [5.985, 3.993, 8.522], [1.997, 4.0, 8.526], [7.965, 8.038, 9.872], [4.041, 7.984, 9.875], [3.976, -0.026, 9.901], [7.992, 4.023, 9.954], [0.028, 0.044, 9.974], [3.987, 3.984, 9.988], [7.712, 6.065, 11.267], [4.293, 9.966, 11.247], [7.767, 10.007, 11.324], [4.225, 6.024, 11.362], [3.748, 1.929, 11.344], [0.235, 2.055, 11.397], [2.05, 9.609, 13.03], [1.932, 6.492, 13.063], [5.975, 1.493, 13.13], [4.723, 3.869, 14.628], [6.362, 6.388, 15.054], [3.616, 7.28, 16.025], [0.809, 3.031, 15.832], [6.154, 10.987, 15.916], [2.967, 0.897, 15.78], [0.566, 9.195, 16.1], [7.247, 1.268, 17.805], [2.091, 5.141, 17.811], [4.637, 9.37, 18.056], [7.547, 6.853, 17.834], [2.044, 10.983, 18.09], [4.616, 2.776, 17.491], [3.068, 1.178, 20.551], [5.759, 5.325, 20.345], [0.564, 9.47, 20.686], [3.476, 7.39, 20.576], [6.022, 11.123, 20.751], [0.5, 2.792, 20.442]]}, "structure_relaxed_in_r2scan": {"lattice_angstrom": [[8.005, 0.0, 0.0], [0.0, 12.007, 0.0], [2.286, 5.189, 37.758]], "species": ["Bi", "Bi", "Bi", "Bi", "Bi", "Bi", "Bi", "Bi", "Te", "Te", "Te", "Te", "Te", "Te", "Be", "Be", "Be", "Be", "Be", "Be", "Te", "Te", "Te", "Te", "Te", "Te", "Be", "Be", "Be", "Be", "Be", "Be", "Te", "Te", "Te", "Te", "Te", "Te", "Be", "Be", "Be", "Be", "Be", "Be", "Te", "Te", "Te", "Te", "Te", "Te", "Be", "Be", "Be", "Be", "Be", "Be", "Te", "Te", "Te", "Te", "Te", "Te", "Be", "Be", "Be", "Be", "Be", "Be", "Te", "Te", "Te", "Te", "Te", "Te", "Be", "Be", "Be", "Be", "Be", "Be", "Te", "Te", "Te", "Te", "Te", "Te", "Be", "Be", "Be", "Be", "Be", "Be", "Te", "Te", "Te", "Te", "Te", "Te", "Be", "Be", "Be", "Be", "Be", "Be", "Te", "Te", "Te", "Te", "Te", "Te", "Bi", "Bi", "Bi", "Bi", "Bi", "Bi", "Bi", "Bi", "Bi", "Bi", "Bi", "Bi", "Bi", "Bi", "Bi", "Bi", "Bi", "Bi", "Bi", "Bi", "Bi", "Bi"], "cartesian_positions_angstrom": [[2.36, 9.932, -15.459], [7.493, 12.147, -15.636], [2.224, 4.154, -14.978], [7.763, 5.948, -15.101], [4.758, 8.115, -15.086], [4.98, 1.794, -15.35], [0.536, 0.052, -12.721], [3.62, 0.068, -12.891], [0.008, 9.25, -11.391], [3.974, 9.365, -11.363], [0.023, 2.58, -11.377], [8.012, 6.282, -11.236], [3.997, 6.258, -11.296], [3.971, 2.542, -11.345], [6.004, 9.793, -9.964], [1.987, 9.781, -9.928], [6.006, 2.093, -10.003], [5.978, 6.082, -9.85], [2.029, 6.089, -9.828], [1.992, 2.155, -9.936], [6.009, 11.967, -8.705], [1.99, 11.977, -8.685], [6.006, 4.035, -8.482], [5.995, 7.99, -8.351], [2.003, 4.064, -8.434], [2.005, 7.986, -8.326], [8.002, 11.994, -7.202], [4.002, 11.992, -7.214], [7.999, 4.015, -7.054], [4.011, 4.01, -7.055], [4.006, 8.012, -6.972], [7.998, 8.008, -6.981], [4.005, 1.97, -5.708], [4.008, 5.991, -5.622], [4.004, 10.053, -5.667], [-0.003, 1.973, -5.705], [-0.006, 5.993, -5.622], [-0.002, 10.048, -5.668], [6.004, 10.006, -4.245], [6.004, 2.001, -4.245], [6.004, 6.004, -4.245], [2.001, 10.006, -4.245], [2.001, 2.001, -4.245], [2.001, 6.004, -4.245], [6.004, 12.007, -2.83], [6.004, 4.002, -2.83], [6.004, 8.005, -2.83], [2.001, 12.007, -2.83], [2.001, 4.002, -2.83], [2.001, 8.005, -2.83], [0.0, 8.005, -1.415], [0.0, 0.0, -1.415], [0.0, 4.002, -1.415], [4.002, 8.005, -1.415], [4.002, 0.0, -1.415], [4.002, 4.002, -1.415], [0.0, 10.006, 0.0], [0.0, 2.001, 0.0], [0.0, 6.004, 0.0], [4.002, 10.006, 0.0], [4.002, 2.001, 0.0], [4.002, 6.004, 0.0], [2.001, 6.004, 1.415], [2.001, 10.006, 1.415], [2.001, 2.001, 1.415], [6.004, 6.004, 1.415], [6.004, 10.006, 1.415], [6.004, 2.001, 1.415], [2.001, 8.005, 2.83], [2.001, 12.007, 2.83], [2.001, 4.002, 2.83], [6.004, 8.005, 2.83], [6.004, 12.007, 2.83], [6.004, 4.002, 2.83], [4.002, 4.002, 4.245], [4.002, 8.005, 4.245], [4.002, 0.0, 4.245], [8.005, 4.002, 4.245], [8.005, 8.005, 4.245], [8.005, 0.0, 4.245], [3.995, 5.997, 5.662], [3.997, 10.015, 5.658], [3.999, 2.002, 5.672], [0.005, 5.994, 5.662], [0.002, 10.009, 5.654], [8.003, 2.006, 5.671], [6.003, 5.978, 7.063], [6.004, 10.038, 7.06], [1.996, 9.996, 7.08], [6.001, 2.004, 7.092], [1.998, 2.001, 7.099], [1.999, 6.006, 7.096], [6.004, 8.009, 8.409], [1.988, 11.993, 8.498], [2.002, 8.006, 8.506], [6.019, 0.014, 8.519], [5.987, 3.999, 8.528], [1.995, 4.004, 8.531], [7.968, 8.038, 9.861], [4.041, 8.007, 9.863], [3.982, -0.017, 9.9], [7.993, 4.013, 9.95], [0.026, 0.029, 9.974], [3.987, 3.998, 9.974], [7.718, 6.063, 11.267], [4.302, 9.974, 11.268], [7.765, 9.991, 11.342], [4.233, 6.049, 11.357], [3.739, 1.953, 11.336], [0.237, 2.046, 11.409], [2.056, 9.592, 13.042], [1.938, 6.48, 13.072], [5.964, 1.504, 13.117], [4.735, 3.904, 14.606], [6.376, 6.407, 14.977], [3.631, 7.322, 15.984], [0.867, 3.096, 15.846], [6.151, 11.008, 15.909], [2.952, 0.856, 15.759], [0.532, 9.152, 16.082], [7.278, 1.282, 17.758], [2.163, 5.22, 17.806], [4.695, 9.395, 18.039], [7.52, 6.792, 17.772], [2.057, 10.964, 18.018], [4.617, 2.741, 17.432], [3.032, 1.135, 20.522], [5.75, 5.314, 20.356], [0.524, 9.396, 20.661], [3.487, 7.394, 20.617], [6.016, 11.095, 20.775], [0.484, 2.76, 20.481]]}}, {"contact_face": "(10-11)", "contact_strains_percent": [3.3, -5.4], "area_angstrom2": 96.1, "formula": "Be48Bi41Te53", "electron_barrier_eV": 2.06, "hole_barrier_eV": 0.35, "interface_energy_J_per_m2": 0.57, "rough_electron_barriers_at_the_semiconductors_upper_and_lower_faces_from_the_field_in_its_middle_eV": [2.13, 1.98], "k_mesh": [4, 2, 1], "largest_force_eV_per_angstrom": 0.059, "relaxation_settled": true, "thickest_mixed_layer_angstrom": 0.3, "contact_atoms": 41, "contact_atoms_over_3.6_angstrom_from_the_semiconductors": 31, "structure_from_the_learned_potential": {"lattice_angstrom": [[-8.005, 0.0, 0.0], [-4.002, -12.007, 0.0], [-0.848, -0.03, 40.402]], "species": ["Bi", "Bi", "Bi", "Bi", "Bi", "Bi", "Bi", "Bi", "Bi", "Bi", "Te", "Te", "Te", "Te", "Te", "Bi", "Be", "Be", "Be", "Be", "Be", "Be", "Te", "Te", "Te", "Te", "Te", "Te", "Be", "Be", "Be", "Be", "Be", "Be", "Te", "Te", "Te", "Te", "Te", "Te", "Be", "Be", "Be", "Be", "Be", "Be", "Te", "Te", "Te", "Te", "Te", "Te", "Be", "Be", "Be", "Be", "Be", "Be", "Te", "Te", "Te", "Te", "Te", "Te", "Be", "Be", "Be", "Be", "Be", "Be", "Te", "Te", "Te", "Te", "Te", "Te", "Be", "Be", "Be", "Be", "Be", "Be", "Te", "Te", "Te", "Te", "Te", "Te", "Be", "Be", "Be", "Be", "Be", "Be", "Te", "Te", "Te", "Te", "Te", "Te", "Be", "Be", "Be", "Be", "Be", "Be", "Te", "Te", "Te", "Te", "Te", "Te", "Bi", "Bi", "Bi", "Bi", "Bi", "Bi", "Bi", "Bi", "Bi", "Bi", "Bi", "Bi", "Bi", "Bi", "Bi", "Bi", "Bi", "Bi", "Bi", "Bi", "Bi", "Bi", "Bi", "Bi", "Bi", "Bi", "Bi", "Bi", "Bi", "Bi"], "cartesian_positions_angstrom": [[-6.086, -10.103, -15.468], [-6.147, -5.442, -15.423], [-2.183, -2.818, -15.4], [-6.197, -0.744, -15.329], [-10.146, -7.597, -15.253], [-8.754, -10.214, -14.078], [-8.706, -5.297, -13.781], [-4.765, -3.086, -13.801], [-0.765, -0.655, -13.666], [-4.614, -7.869, -13.41], [-3.92, -10.115, -11.449], [-3.946, -5.684, -11.395], [-7.987, -2.381, -11.38], [-7.954, -6.705, -11.277], [-3.964, -1.364, -11.258], [-7.95, -10.269, -11.156], [-5.929, -6.001, -10.006], [-9.979, -6.081, -9.982], [-6.005, -1.889, -9.968], [-1.94, -1.972, -9.95], [-5.743, -10.028, -9.893], [-10.096, -10.001, -9.86], [-6.007, -3.975, -8.581], [-1.996, -4.024, -8.561], [-5.951, -8.003, -8.512], [-10.039, -8.011, -8.464], [-5.932, -12.012, -8.453], [-10.074, -11.992, -8.434], [-4.004, -4.008, -7.132], [-8.002, -3.997, -7.125], [-7.992, -8.008, -7.098], [-8.003, -12.002, -7.088], [-4.002, -8.0, -7.032], [-4.004, -12.01, -6.976], [-7.998, -6.0, -5.686], [-8.006, -2.031, -5.645], [-4.006, -5.985, -5.664], [-4.0, -2.01, -5.685], [-7.999, -10.004, -5.669], [-4.005, -9.994, -5.622], [-6.004, -10.006, -4.245], [-6.004, -6.004, -4.245], [-10.006, -10.006, -4.245], [-2.001, -6.004, -4.245], [-2.001, -2.001, -4.245], [-6.004, -2.001, -4.245], [-6.004, -8.005, -2.83], [-6.004, -4.002, -2.83], [-10.006, -8.005, -2.83], [-2.001, -4.002, -2.83], [-2.001, 0.0, -2.83], [-6.004, 0.0, -2.83], [-4.002, -12.007, -1.415], [-4.002, -8.005, -1.415], [-8.005, -12.007, -1.415], [-8.005, -8.005, -1.415], [-8.005, -4.002, -1.415], [-4.002, -4.002, -1.415], [-4.002, -10.006, 0.0], [-4.002, -6.004, 0.0], [-8.005, -10.006, 0.0], [-8.005, -6.004, 0.0], [-8.005, -2.001, 0.0], [-4.002, -2.001, 0.0], [-6.004, -2.001, 1.415], [-10.006, -10.006, 1.415], [-2.001, -2.001, 1.415], [-6.004, -10.006, 1.415], [-6.004, -6.004, 1.415], [-2.001, -6.004, 1.415], [-6.004, 0.0, 2.83], [-10.006, -8.005, 2.83], [-2.001, 0.0, 2.83], [-6.004, -8.005, 2.83], [-6.004, -4.002, 2.83], [-2.001, -4.002, 2.83], [-4.002, -4.002, 4.245], [-8.005, -12.007, 4.245], [-8.005, -4.002, 4.245], [-4.002, -12.007, 4.245], [-4.002, -8.005, 4.245], [-8.005, -8.005, 4.245], [-4.004, -2.005, 5.643], [-8.005, -10.0, 5.652], [-8.004, -2.006, 5.664], [-4.001, -10.008, 5.663], [-4.006, -6.004, 5.655], [-8.008, -6.002, 5.662], [-6.012, -9.987, 7.079], [-2.017, -1.994, 7.072], [-5.991, -2.026, 7.077], [-9.999, -10.016, 7.084], [-2.012, -5.997, 7.083], [-6.005, -6.008, 7.086], [-6.008, -11.992, 8.468], [-5.969, -0.034, 8.486], [-6.004, -7.996, 8.502], [-2.035, -3.989, 8.504], [-5.991, -4.02, 8.501], [-10.025, -8.006, 8.499], [0.002, 0.001, 9.866], [-7.981, -3.98, 9.9], [-7.981, -7.961, 9.923], [-7.958, -11.989, 9.955], [-4.051, -8.007, 9.974], [-4.042, -4.037, 10.004], [-8.233, -1.968, 11.246], [-8.288, -5.948, 11.269], [-8.194, -9.972, 11.316], [-3.836, -10.055, 11.284], [-4.14, -2.01, 11.399], [-3.918, -6.052, 11.454], [-6.314, -6.003, 13.492], [-6.052, -10.641, 13.292], [-6.538, -1.307, 13.659], [-10.362, -8.246, 13.822], [-2.46, -3.328, 13.588], [-8.93, -10.872, 14.913], [-5.067, -3.649, 15.198], [-5.045, -8.446, 15.246], [-1.163, -1.209, 15.358], [-9.055, -5.966, 15.338], [-8.012, -3.226, 17.46], [-4.075, -0.723, 17.32], [-11.942, -10.509, 17.398], [-7.97, -7.987, 17.385], [-3.904, -5.662, 17.402], [-10.579, -8.246, 19.026], [-6.54, -5.829, 19.054], [-2.618, -3.425, 19.078], [-6.586, -1.018, 19.091], [-6.546, -10.66, 19.034], [-5.457, -3.06, 21.297], [-1.441, -0.627, 21.193], [-9.48, -10.263, 21.181], [-5.428, -7.907, 21.239], [-9.505, -5.451, 21.148], [-8.019, -8.098, 22.897], [-4.069, -5.623, 22.815], [-8.044, -3.351, 22.931], [-3.99, -0.728, 22.914], [-12.061, -10.43, 22.806]]}, "structure_relaxed_in_r2scan": {"lattice_angstrom": [[-8.005, 0.0, 0.0], [-4.002, -12.007, 0.0], [-0.831, 0.137, 40.395]], "species": ["Bi", "Bi", "Bi", "Bi", "Bi", "Bi", "Bi", "Bi", "Bi", "Bi", "Te", "Te", "Te", "Te", "Te", "Bi", "Be", "Be", "Be", "Be", "Be", "Be", "Te", "Te", "Te", "Te", "Te", "Te", "Be", "Be", "Be", "Be", "Be", "Be", "Te", "Te", "Te", "Te", "Te", "Te", "Be", "Be", "Be", "Be", "Be", "Be", "Te", "Te", "Te", "Te", "Te", "Te", "Be", "Be", "Be", "Be", "Be", "Be", "Te", "Te", "Te", "Te", "Te", "Te", "Be", "Be", "Be", "Be", "Be", "Be", "Te", "Te", "Te", "Te", "Te", "Te", "Be", "Be", "Be", "Be", "Be", "Be", "Te", "Te", "Te", "Te", "Te", "Te", "Be", "Be", "Be", "Be", "Be", "Be", "Te", "Te", "Te", "Te", "Te", "Te", "Be", "Be", "Be", "Be", "Be", "Be", "Te", "Te", "Te", "Te", "Te", "Te", "Bi", "Bi", "Bi", "Bi", "Bi", "Bi", "Bi", "Bi", "Bi", "Bi", "Bi", "Bi", "Bi", "Bi", "Bi", "Bi", "Bi", "Bi", "Bi", "Bi", "Bi", "Bi", "Bi", "Bi", "Bi", "Bi", "Bi", "Bi", "Bi", "Bi"], "cartesian_positions_angstrom": [[-6.037, -10.105, -15.452], [-6.135, -5.485, -15.414], [-2.178, -2.84, -15.395], [-6.202, -0.627, -15.257], [-10.163, -7.612, -15.257], [-8.709, -10.189, -14.049], [-8.721, -5.31, -13.789], [-4.805, -3.129, -13.846], [-0.811, -0.652, -13.633], [-4.644, -7.898, -13.414], [-3.92, -10.123, -11.456], [-3.955, -5.67, -11.403], [-7.986, -2.38, -11.363], [-7.971, -6.692, -11.283], [-3.958, -1.394, -11.235], [-7.955, -10.338, -11.122], [-5.936, -5.991, -10.007], [-9.986, -6.058, -9.976], [-6.004, -1.896, -9.947], [-1.936, -1.972, -9.922], [-5.742, -10.033, -9.898], [-10.105, -10.007, -9.86], [-6.01, -3.978, -8.57], [-1.994, -4.016, -8.548], [-5.951, -8.005, -8.529], [-10.036, -8.009, -8.48], [-5.92, -12.007, -8.449], [-10.076, -11.993, -8.434], [-4.003, -4.008, -7.127], [-8.0, -3.996, -7.118], [-7.989, -8.005, -7.111], [-7.997, -11.996, -7.094], [-4.0, -8.0, -7.045], [-3.998, -12.006, -6.976], [-7.998, -6.002, -5.688], [-8.005, -2.026, -5.646], [-4.007, -5.988, -5.668], [-4.0, -2.004, -5.69], [-7.999, -9.999, -5.677], [-4.004, -9.989, -5.629], [-6.004, -10.006, -4.245], [-6.004, -6.004, -4.245], [-10.006, -10.006, -4.245], [-2.001, -6.004, -4.245], [-2.001, -2.001, -4.245], [-6.004, -2.001, -4.245], [-6.004, -8.005, -2.83], [-6.004, -4.002, -2.83], [-10.006, -8.005, -2.83], [-2.001, -4.002, -2.83], [-2.001, 0.0, -2.83], [-6.004, 0.0, -2.83], [-4.002, -12.007, -1.415], [-4.002, -8.005, -1.415], [-8.005, -12.007, -1.415], [-8.005, -8.005, -1.415], [-8.005, -4.002, -1.415], [-4.002, -4.002, -1.415], [-4.002, -10.006, 0.0], [-4.002, -6.004, 0.0], [-8.005, -10.006, 0.0], [-8.005, -6.004, 0.0], [-8.005, -2.001, 0.0], [-4.002, -2.001, 0.0], [-6.004, -2.001, 1.415], [-10.006, -10.006, 1.415], [-2.001, -2.001, 1.415], [-6.004, -10.006, 1.415], [-6.004, -6.004, 1.415], [-2.001, -6.004, 1.415], [-6.004, 0.0, 2.83], [-10.006, -8.005, 2.83], [-2.001, 0.0, 2.83], [-6.004, -8.005, 2.83], [-6.004, -4.002, 2.83], [-2.001, -4.002, 2.83], [-4.002, -4.002, 4.245], [-8.005, -12.007, 4.245], [-8.005, -4.002, 4.245], [-4.002, -12.007, 4.245], [-4.002, -8.005, 4.245], [-8.005, -8.005, 4.245], [-3.998, -2.004, 5.652], [-8.002, -10.002, 5.657], [-8.0, -2.003, 5.672], [-3.995, -10.007, 5.671], [-3.999, -6.003, 5.663], [-8.007, -6.001, 5.665], [-6.008, -9.993, 7.079], [-2.011, -1.998, 7.081], [-5.982, -2.021, 7.082], [-9.988, -10.01, 7.089], [-2.001, -5.993, 7.09], [-6.002, -6.006, 7.08], [-6.009, -11.994, 8.48], [-5.954, -0.025, 8.498], [-6.009, -7.994, 8.496], [-2.019, -3.986, 8.517], [-5.984, -4.019, 8.501], [-10.013, -8.001, 8.509], [0.013, -0.009, 9.851], [-7.967, -3.967, 9.901], [-7.979, -7.946, 9.921], [-7.951, -11.986, 9.964], [-4.045, -8.004, 9.936], [-4.027, -4.034, 9.987], [-8.223, -1.948, 11.269], [-8.301, -5.925, 11.289], [-8.191, -9.955, 11.337], [-3.811, -10.05, 11.242], [-4.142, -2.024, 11.404], [-3.911, -6.07, 11.417], [-6.29, -6.064, 13.472], [-6.004, -10.689, 13.181], [-6.542, -1.332, 13.73], [-10.394, -8.289, 13.835], [-2.46, -3.371, 13.544], [-8.934, -10.89, 14.92], [-5.085, -3.742, 15.153], [-5.11, -8.529, 15.213], [-1.211, -1.255, 15.378], [-9.04, -6.006, 15.32], [-8.036, -3.24, 17.436], [-4.087, -0.726, 17.33], [-11.934, -10.513, 17.379], [-7.967, -7.977, 17.388], [-3.907, -5.662, 17.432], [-10.617, -8.26, 19.002], [-6.542, -5.86, 19.072], [-2.644, -3.406, 19.076], [-6.619, -1.051, 19.083], [-6.568, -10.661, 19.028], [-5.447, -2.98, 21.288], [-1.451, -0.637, 21.151], [-9.476, -10.237, 21.17], [-5.431, -7.853, 21.205], [-9.478, -5.41, 21.158], [-8.053, -8.067, 22.845], [-4.069, -5.596, 22.802], [-8.064, -3.315, 22.908], [-4.023, -0.71, 22.864], [-12.069, -10.476, 22.784]]}}, {"contact_face": "(10-11)", "contact_strains_percent": [3.1, -1.2], "area_angstrom2": 80.1, "formula": "Be40Bi33Te45", "electron_barrier_eV": 1.81, "hole_barrier_eV": 0.6, "interface_energy_J_per_m2": 0.66, "k_mesh": [4, 4, 1], "largest_force_eV_per_angstrom": 0.074, "relaxation_settled": true, "thickest_mixed_layer_angstrom": 0.0, "contact_atoms": 33, "contact_atoms_over_3.6_angstrom_from_the_semiconductors": 27, "structure_from_the_learned_potential": {"lattice_angstrom": [[4.002, 8.005, 0.0], [-8.005, 4.002, 0.0], [-1.305, -0.988, 40.83]], "species": ["Bi", "Bi", "Bi", "Bi", "Bi", "Bi", "Bi", "Bi", "Bi", "Te", "Te", "Te", "Te", "Te", "Be", "Be", "Be", "Be", "Be", "Te", "Te", "Te", "Te", "Te", "Be", "Be", "Be", "Be", "Be", "Te", "Te", "Te", "Te", "Te", "Be", "Be", "Be", "Be", "Be", "Te", "Te", "Te", "Te", "Te", "Be", "Be", "Be", "Be", "Be", "Te", "Te", "Te", "Te", "Te", "Be", "Be", "Be", "Be", "Be", "Te", "Te", "Te", "Te", "Te", "Be", "Be", "Be", "Be", "Be", "Te", "Te", "Te", "Te", "Te", "Be", "Be", "Be", "Be", "Be", "Te", "Te", "Te", "Te", "Te", "Be", "Be", "Be", "Be", "Be", "Te", "Te", "Te", "Te", "Te", "Bi", "Bi", "Bi", "Bi", "Bi", "Bi", "Bi", "Bi", "Bi", "Bi", "Bi", "Bi", "Bi", "Bi", "Bi", "Bi", "Bi", "Bi", "Bi", "Bi", "Bi", "Bi", "Bi", "Bi"], "cartesian_positions_angstrom": [[-0.532, 8.628, -16.268], [3.328, 6.476, -16.163], [-0.448, 3.994, -16.04], [-4.376, 5.938, -15.83], [-2.212, 2.065, -14.442], [-1.628, 6.391, -14.526], [2.187, 4.229, -14.422], [-4.503, 4.042, -13.337], [-7.796, 4.301, -13.155], [0.0, 9.294, -11.356], [-0.014, 2.475, -11.243], [-4.023, 9.892, -11.442], [0.032, 6.37, -11.275], [-4.003, 6.249, -11.389], [-2.022, 1.908, -9.922], [-2.022, 6.028, -9.926], [2.059, 6.092, -9.901], [-2.023, 9.894, -9.971], [-5.971, 6.056, -9.928], [-5.979, 3.974, -8.596], [-2.039, 3.985, -8.554], [2.075, 8.011, -8.416], [2.013, 4.05, -8.489], [-2.061, 7.985, -8.432], [-4.022, 4.003, -7.115], [-7.923, 3.998, -7.069], [-0.026, 4.003, -7.109], [0.006, 8.004, -7.07], [-4.035, 8.014, -7.017], [-0.002, 10.014, -5.67], [-4.013, 5.986, -5.659], [-3.993, 10.017, -5.636], [0.016, 2.008, -5.671], [-0.008, 5.996, -5.668], [2.001, 6.004, -4.245], [-2.001, 2.001, -4.245], [-2.001, 6.004, -4.245], [-2.001, 10.006, -4.245], [-6.004, 6.004, -4.245], [2.001, 8.005, -2.83], [-2.001, 4.002, -2.83], [-2.001, 8.005, -2.83], [-6.004, 4.002, -2.83], [-6.004, 8.005, -2.83], [-4.002, 8.005, -1.415], [0.0, 0.0, -1.415], [0.0, 4.002, -1.415], [0.0, 8.005, -1.415], [-4.002, 4.002, -1.415], [-4.002, 10.006, 0.0], [0.0, 2.001, 0.0], [0.0, 6.004, 0.0], [0.0, 10.006, 0.0], [-4.002, 6.004, 0.0], [-2.001, 6.004, 1.415], [-2.001, 10.006, 1.415], [-6.004, 6.004, 1.415], [2.001, 6.004, 1.415], [-2.001, 2.001, 1.415], [-2.001, 8.005, 2.83], [-6.004, 4.002, 2.83], [-6.004, 8.005, 2.83], [2.001, 8.005, 2.83], [-2.001, 4.002, 2.83], [0.0, 4.002, 4.245], [0.0, 8.005, 4.245], [-4.002, 4.002, 4.245], [-4.002, 8.005, 4.245], [4.002, 8.005, 4.245], [-0.012, 6.002, 5.646], [0.008, 10.005, 5.653], [-4.0, 6.006, 5.668], [-3.999, 10.006, 5.668], [-0.005, 1.995, 5.662], [-6.009, 6.0, 7.077], [-1.98, 9.998, 7.077], [-1.996, 5.996, 7.085], [-2.006, 1.996, 7.088], [1.977, 6.022, 7.056], [-5.985, 3.989, 8.504], [-1.957, 7.993, 8.508], [-2.018, 3.994, 8.505], [1.972, 4.029, 8.461], [1.975, 7.996, 8.501], [-4.019, 8.04, 9.835], [-3.967, 3.958, 9.982], [3.96, 7.959, 9.898], [-0.03, 3.91, 9.899], [0.048, 8.088, 10.01], [-4.186, 6.076, 11.247], [-3.788, 9.946, 11.286], [-4.174, 2.035, 11.481], [0.135, 1.935, 11.239], [0.007, 5.957, 11.368], [-1.905, 2.313, 13.523], [2.19, 5.646, 13.455], [-5.847, 4.582, 13.739], [-2.18, 6.846, 13.234], [1.053, 3.117, 15.024], [-3.055, 10.266, 15.368], [0.804, 8.084, 15.312], [-3.129, 4.732, 15.188], [-4.545, 7.265, 17.23], [-0.787, -0.06, 17.212], [-0.473, 5.384, 17.362], [-4.722, 1.925, 17.324], [-5.708, 4.993, 18.951], [2.196, 5.593, 18.879], [-1.679, 3.049, 18.985], [-1.825, 7.631, 18.953], [0.721, 2.744, 20.949], [0.909, 8.174, 21.051], [-3.338, 4.782, 20.888], [-3.177, 10.167, 21.099], [-0.433, 0.481, 22.665], [-0.259, 5.837, 22.665], [-4.471, 2.472, 22.562], [-4.366, 7.831, 22.686]]}, "structure_relaxed_in_r2scan": {"lattice_angstrom": [[4.002, 8.005, 0.0], [-8.005, 4.002, 0.0], [-1.327, -1.056, 40.922]], "species": ["Bi", "Bi", "Bi", "Bi", "Bi", "Bi", "Bi", "Bi", "Bi", "Te", "Te", "Te", "Te", "Te", "Be", "Be", "Be", "Be", "Be", "Te", "Te", "Te", "Te", "Te", "Be", "Be", "Be", "Be", "Be", "Te", "Te", "Te", "Te", "Te", "Be", "Be", "Be", "Be", "Be", "Te", "Te", "Te", "Te", "Te", "Be", "Be", "Be", "Be", "Be", "Te", "Te", "Te", "Te", "Te", "Be", "Be", "Be", "Be", "Be", "Te", "Te", "Te", "Te", "Te", "Be", "Be", "Be", "Be", "Be", "Te", "Te", "Te", "Te", "Te", "Be", "Be", "Be", "Be", "Be", "Te", "Te", "Te", "Te", "Te", "Be", "Be", "Be", "Be", "Be", "Te", "Te", "Te", "Te", "Te", "Bi", "Bi", "Bi", "Bi", "Bi", "Bi", "Bi", "Bi", "Bi", "Bi", "Bi", "Bi", "Bi", "Bi", "Bi", "Bi", "Bi", "Bi", "Bi", "Bi", "Bi", "Bi", "Bi", "Bi"], "cartesian_positions_angstrom": [[-0.635, 8.624, -16.334], [3.285, 6.474, -16.182], [-0.473, 3.928, -16.073], [-4.41, 5.896, -15.837], [-2.257, 1.989, -14.555], [-1.648, 6.325, -14.568], [2.158, 4.21, -14.437], [-4.496, 4.079, -13.351], [-7.818, 4.271, -13.171], [-0.006, 9.315, -11.307], [0.021, 2.437, -11.243], [-4.014, 9.898, -11.394], [0.031, 6.428, -11.243], [-4.003, 6.236, -11.359], [-1.991, 1.917, -9.915], [-2.023, 6.041, -9.903], [2.064, 6.097, -9.879], [-2.026, 9.903, -9.925], [-5.974, 6.048, -9.913], [-5.973, 3.979, -8.567], [-2.027, 3.991, -8.545], [2.075, 8.02, -8.41], [2.012, 4.051, -8.48], [-2.062, 7.988, -8.416], [-4.012, 4.006, -7.106], [-7.931, 4.001, -7.06], [-0.016, 4.003, -7.105], [0.007, 8.006, -7.064], [-4.035, 8.016, -7.017], [0.0, 10.014, -5.667], [-4.013, 5.991, -5.656], [-3.994, 10.018, -5.635], [0.016, 2.012, -5.666], [-0.006, 5.996, -5.666], [2.001, 6.004, -4.245], [-2.001, 2.001, -4.245], [-2.001, 6.004, -4.245], [-2.001, 10.006, -4.245], [-6.004, 6.004, -4.245], [2.001, 8.005, -2.83], [-2.001, 4.002, -2.83], [-2.001, 8.005, -2.83], [-6.004, 4.002, -2.83], [-6.004, 8.005, -2.83], [-4.002, 8.005, -1.415], [0.0, 0.0, -1.415], [0.0, 4.002, -1.415], [0.0, 8.005, -1.415], [-4.002, 4.002, -1.415], [-4.002, 10.006, 0.0], [0.0, 2.001, 0.0], [0.0, 6.004, 0.0], [0.0, 10.006, 0.0], [-4.002, 6.004, 0.0], [-2.001, 6.004, 1.415], [-2.001, 10.006, 1.415], [-6.004, 6.004, 1.415], [2.001, 6.004, 1.415], [-2.001, 2.001, 1.415], [-2.001, 8.005, 2.83], [-6.004, 4.002, 2.83], [-6.004, 8.005, 2.83], [2.001, 8.005, 2.83], [-2.001, 4.002, 2.83], [0.0, 4.002, 4.245], [0.0, 8.005, 4.245], [-4.002, 4.002, 4.245], [-4.002, 8.005, 4.245], [4.002, 8.005, 4.245], [-0.013, 6.004, 5.648], [0.009, 10.006, 5.652], [-4.004, 6.006, 5.673], [-4.0, 10.007, 5.667], [-0.004, 1.996, 5.662], [-6.015, 5.995, 7.082], [-1.979, 10.0, 7.07], [-1.994, 6.003, 7.088], [-2.004, 1.998, 7.081], [1.978, 6.022, 7.053], [-5.989, 3.979, 8.497], [-1.965, 8.008, 8.504], [-2.01, 3.996, 8.498], [1.968, 4.032, 8.458], [1.985, 8.001, 8.492], [-4.026, 8.057, 9.825], [-3.968, 3.987, 9.953], [3.968, 7.951, 9.887], [-0.02, 3.901, 9.894], [0.046, 8.095, 9.978], [-4.203, 6.1, 11.227], [-3.78, 9.947, 11.284], [-4.163, 2.064, 11.447], [0.171, 1.917, 11.232], [0.012, 5.977, 11.335], [-1.93, 2.386, 13.451], [2.172, 5.698, 13.467], [-5.825, 4.662, 13.748], [-2.158, 6.9, 13.17], [1.088, 3.241, 15.044], [-3.027, 10.279, 15.298], [0.838, 8.162, 15.22], [-3.06, 4.817, 15.172], [-4.553, 7.249, 17.23], [-0.777, -0.064, 17.16], [-0.495, 5.304, 17.426], [-4.711, 1.923, 17.31], [-5.716, 4.977, 18.928], [2.25, 5.636, 18.878], [-1.69, 3.004, 18.989], [-1.757, 7.687, 18.983], [0.694, 2.672, 20.955], [0.846, 8.094, 21.081], [-3.358, 4.719, 20.912], [-3.232, 10.078, 21.106], [-0.42, 0.428, 22.671], [-0.332, 5.81, 22.728], [-4.476, 2.441, 22.589], [-4.44, 7.798, 22.69]]}}, {"contact_face": "(0001)", "contact_strains_percent": [6.0, 2.0], "area_angstrom2": 96.1, "formula": "Be44Bi32Te48", "electron_barrier_eV": 2.1, "hole_barrier_eV": 0.3, "interface_energy_J_per_m2": 0.59, "rough_electron_barriers_at_the_semiconductors_upper_and_lower_faces_from_the_field_in_its_middle_eV": [2.27, 1.94], "k_mesh": [4, 2, 1], "largest_force_eV_per_angstrom": 0.086, "relaxation_settled": true, "thickest_mixed_layer_angstrom": 0.0, "contact_atoms": 32, "contact_atoms_over_3.6_angstrom_from_the_semiconductors": 27, "structure_from_the_learned_potential": {"lattice_angstrom": [[-8.005, 0.0, 0.0], [-4.002, -12.007, 0.0], [-3.989, -5.14, 35.952]], "species": ["Bi", "Bi", "Bi", "Bi", "Bi", "Bi", "Bi", "Te", "Te", "Te", "Te", "Te", "Te", "Be", "Be", "Be", "Be", "Be", "Be", "Te", "Te", "Te", "Te", "Te", "Te", "Be", "Be", "Be", "Be", "Be", "Be", "Te", "Te", "Te", "Te", "Te", "Te", "Be", "Be", "Be", "Be", "Be", "Be", "Te", "Te", "Te", "Te", "Te", "Te", "Be", "Be", "Be", "Be", "Be", "Be", "Te", "Te", "Te", "Te", "Te", "Te", "Be", "Be", "Be", "Be", "Be", "Be", "Te", "Te", "Te", "Te", "Te", "Te", "Be", "Be", "Be", "Be", "Be", "Be", "Te", "Te", "Te", "Te", "Te", "Te", "Be", "Be", "Be", "Be", "Be", "Be", "Te", "Te", "Te", "Te", "Te", "Te", "Be", "Be", "Bi", "Bi", "Bi", "Bi", "Bi", "Bi", "Bi", "Bi", "Bi", "Bi", "Bi", "Bi", "Bi", "Bi", "Bi", "Bi", "Bi", "Bi", "Bi", "Bi", "Bi", "Bi", "Bi", "Bi", "Bi"], "cartesian_positions_angstrom": [[-2.344, -5.604, -15.219], [-10.47, -10.257, -15.278], [-6.484, -8.077, -15.294], [-6.255, -3.314, -14.981], [-2.296, -0.934, -15.008], [-3.515, -8.262, -13.123], [-8.429, -7.978, -12.709], [-3.977, -10.55, -11.336], [-4.0, -5.301, -11.372], [-7.998, -2.212, -11.313], [-3.999, -2.4, -11.303], [-7.993, -10.503, -11.346], [-8.014, -5.295, -11.364], [-5.99, -10.074, -9.982], [-6.006, -5.773, -9.95], [-6.02, -2.105, -9.87], [-1.975, -2.103, -9.872], [-9.991, -10.141, -9.947], [-2.001, -5.767, -9.938], [-5.997, -7.947, -8.697], [-10.008, -7.962, -8.689], [-2.0, -0.04, -8.491], [-6.013, -3.986, -8.327], [-5.986, -0.069, -8.457], [-1.994, -3.98, -8.321], [-8.004, -7.982, -7.21], [-4.001, -7.986, -7.207], [0.002, -0.014, -7.07], [-7.992, -12.014, -7.058], [-4.004, -4.004, -6.974], [-8.005, -4.007, -6.96], [-8.005, -6.049, -5.654], [-8.006, -1.984, -5.615], [-4.001, -6.049, -5.658], [-4.0, -1.985, -5.615], [-8.002, -9.975, -5.704], [-4.003, -9.978, -5.707], [-6.004, -10.006, -4.245], [-6.004, -6.004, -4.245], [-10.006, -10.006, -4.245], [-2.001, -6.004, -4.245], [-2.001, -2.001, -4.245], [-6.004, -2.001, -4.245], [-6.004, -8.005, -2.83], [-6.004, -4.002, -2.83], [-10.006, -8.005, -2.83], [-2.001, -4.002, -2.83], [-2.001, 0.0, -2.83], [-6.004, 0.0, -2.83], [-4.002, -12.007, -1.415], [-4.002, -8.005, -1.415], [-8.005, -12.007, -1.415], [-8.005, -8.005, -1.415], [-8.005, -4.002, -1.415], [-4.002, -4.002, -1.415], [-4.002, -10.006, 0.0], [-4.002, -6.004, 0.0], [-8.005, -10.006, 0.0], [-8.005, -6.004, 0.0], [-8.005, -2.001, 0.0], [-4.002, -2.001, 0.0], [-6.004, -2.001, 1.415], [-10.006, -10.006, 1.415], [-2.001, -2.001, 1.415], [-6.004, -10.006, 1.415], [-6.004, -6.004, 1.415], [-2.001, -6.004, 1.415], [-6.004, 0.0, 2.83], [-10.006, -8.005, 2.83], [-2.001, 0.0, 2.83], [-6.004, -8.005, 2.83], [-6.004, -4.002, 2.83], [-2.001, -4.002, 2.83], [-4.002, -4.002, 4.245], [-8.005, -12.007, 4.245], [-8.005, -4.002, 4.245], [-4.002, -12.007, 4.245], [-4.002, -8.005, 4.245], [-8.005, -8.005, 4.245], [-4.017, -2.008, 5.666], [-8.008, -10.012, 5.643], [-8.017, -2.019, 5.658], [-3.99, -10.011, 5.631], [-3.994, -5.988, 5.671], [-8.02, -5.994, 5.663], [-6.002, -10.005, 7.037], [-10.0, -10.018, 7.074], [-6.039, -6.012, 7.083], [-2.005, -2.0, 7.101], [-6.037, -2.034, 7.112], [-1.977, -5.99, 7.136], [-1.864, 0.026, 8.491], [-5.829, -8.014, 8.457], [-6.123, -0.014, 8.517], [-10.115, -8.024, 8.527], [-5.848, -4.041, 8.543], [-2.212, -3.973, 8.557], [-3.984, -0.28, 9.304], [-7.952, -8.138, 9.282], [-8.011, -3.552, 10.497], [-3.858, -5.857, 11.261], [-3.917, -10.498, 11.369], [-3.922, -1.003, 11.718], [-7.821, -8.33, 11.766], [-5.1, -3.576, 12.917], [-9.081, -5.678, 12.597], [-1.162, -0.779, 12.993], [-5.034, -8.127, 13.028], [-9.376, -10.616, 13.118], [-6.477, -1.14, 15.32], [-6.347, -10.955, 15.219], [-10.501, -8.299, 15.437], [-6.526, -5.839, 15.344], [-2.622, -3.599, 15.212], [-3.885, -5.85, 16.913], [-7.823, -3.456, 16.818], [-3.745, -1.191, 16.792], [-3.746, -10.767, 16.879], [-7.86, -8.158, 16.986], [-5.179, -3.752, 19.225], [-1.163, -1.081, 19.072], [-9.038, -10.719, 19.276], [-4.872, -8.345, 19.378], [-8.87, -6.262, 19.297]]}, "structure_relaxed_in_r2scan": {"lattice_angstrom": [[-8.005, 0.0, 0.0], [-4.002, -12.007, 0.0], [-3.911, -5.148, 35.977]], "species": ["Bi", "Bi", "Bi", "Bi", "Bi", "Bi", "Bi", "Te", "Te", "Te", "Te", "Te", "Te", "Be", "Be", "Be", "Be", "Be", "Be", "Te", "Te", "Te", "Te", "Te", "Te", "Be", "Be", "Be", "Be", "Be", "Be", "Te", "Te", "Te", "Te", "Te", "Te", "Be", "Be", "Be", "Be", "Be", "Be", "Te", "Te", "Te", "Te", "Te", "Te", "Be", "Be", "Be", "Be", "Be", "Be", "Te", "Te", "Te", "Te", "Te", "Te", "Be", "Be", "Be", "Be", "Be", "Be", "Te", "Te", "Te", "Te", "Te", "Te", "Be", "Be", "Be", "Be", "Be", "Be", "Te", "Te", "Te", "Te", "Te", "Te", "Be", "Be", "Be", "Be", "Be", "Be", "Te", "Te", "Te", "Te", "Te", "Te", "Be", "Be", "Bi", "Bi", "Bi", "Bi", "Bi", "Bi", "Bi", "Bi", "Bi", "Bi", "Bi", "Bi", "Bi", "Bi", "Bi", "Bi", "Bi", "Bi", "Bi", "Bi", "Bi", "Bi", "Bi", "Bi", "Bi"], "cartesian_positions_angstrom": [[-2.403, -5.536, -15.168], [-10.514, -10.308, -15.371], [-6.578, -8.106, -15.367], [-6.312, -3.342, -14.993], [-2.325, -1.024, -15.024], [-3.392, -8.339, -13.213], [-8.346, -7.984, -12.72], [-3.961, -10.505, -11.335], [-4.001, -5.326, -11.349], [-8.003, -2.268, -11.268], [-4.004, -2.435, -11.296], [-7.996, -10.525, -11.355], [-8.009, -5.254, -11.341], [-5.994, -10.058, -9.998], [-6.002, -5.767, -9.922], [-6.008, -2.109, -9.839], [-1.995, -2.101, -9.845], [-9.979, -10.128, -9.946], [-2.002, -5.759, -9.915], [-6.0, -7.944, -8.688], [-10.0, -7.958, -8.685], [-1.996, -0.028, -8.51], [-6.006, -3.98, -8.317], [-5.983, -0.062, -8.467], [-2.0, -3.97, -8.313], [-8.004, -7.978, -7.199], [-3.998, -7.983, -7.201], [0.004, -0.016, -7.076], [-7.988, -12.013, -7.065], [-4.003, -3.998, -6.959], [-8.006, -4.0, -6.957], [-8.004, -6.044, -5.661], [-8.006, -1.978, -5.621], [-4.001, -6.045, -5.664], [-3.998, -1.978, -5.621], [-8.001, -9.974, -5.713], [-4.002, -9.981, -5.718], [-6.004, -10.006, -4.245], [-6.004, -6.004, -4.245], [-10.006, -10.006, -4.245], [-2.001, -6.004, -4.245], [-2.001, -2.001, -4.245], [-6.004, -2.001, -4.245], [-6.004, -8.005, -2.83], [-6.004, -4.002, -2.83], [-10.006, -8.005, -2.83], [-2.001, -4.002, -2.83], [-2.001, 0.0, -2.83], [-6.004, 0.0, -2.83], [-4.002, -12.007, -1.415], [-4.002, -8.005, -1.415], [-8.005, -12.007, -1.415], [-8.005, -8.005, -1.415], [-8.005, -4.002, -1.415], [-4.002, -4.002, -1.415], [-4.002, -10.006, 0.0], [-4.002, -6.004, 0.0], [-8.005, -10.006, 0.0], [-8.005, -6.004, 0.0], [-8.005, -2.001, 0.0], [-4.002, -2.001, 0.0], [-6.004, -2.001, 1.415], [-10.006, -10.006, 1.415], [-2.001, -2.001, 1.415], [-6.004, -10.006, 1.415], [-6.004, -6.004, 1.415], [-2.001, -6.004, 1.415], [-6.004, 0.0, 2.83], [-10.006, -8.005, 2.83], [-2.001, 0.0, 2.83], [-6.004, -8.005, 2.83], [-6.004, -4.002, 2.83], [-2.001, -4.002, 2.83], [-4.002, -4.002, 4.245], [-8.005, -12.007, 4.245], [-8.005, -4.002, 4.245], [-4.002, -12.007, 4.245], [-4.002, -8.005, 4.245], [-8.005, -8.005, 4.245], [-4.022, -2.006, 5.671], [-8.011, -10.007, 5.65], [-8.015, -2.013, 5.669], [-3.994, -10.007, 5.64], [-4.002, -5.986, 5.672], [-8.02, -5.995, 5.665], [-6.007, -10.001, 7.035], [-10.002, -10.011, 7.071], [-6.037, -6.008, 7.072], [-2.01, -1.991, 7.088], [-6.033, -2.023, 7.109], [-1.989, -5.998, 7.111], [-1.862, 0.035, 8.495], [-5.826, -8.002, 8.458], [-6.128, 0.001, 8.526], [-10.123, -8.009, 8.532], [-5.839, -4.039, 8.546], [-2.225, -3.972, 8.538], [-3.985, -0.282, 9.288], [-7.958, -8.11, 9.264], [-8.032, -3.552, 10.458], [-3.824, -5.859, 11.218], [-3.911, -10.433, 11.316], [-3.909, -0.996, 11.736], [-7.793, -8.357, 11.765], [-5.112, -3.536, 12.886], [-9.041, -5.685, 12.565], [-1.092, -0.758, 12.94], [-5.005, -8.07, 13.053], [-9.401, -10.596, 13.139], [-6.456, -1.193, 15.335], [-6.301, -10.963, 15.177], [-10.485, -8.332, 15.433], [-6.566, -5.858, 15.373], [-2.627, -3.61, 15.171], [-3.894, -5.835, 16.896], [-7.863, -3.451, 16.836], [-3.703, -1.182, 16.76], [-3.721, -10.753, 16.881], [-7.808, -8.214, 16.97], [-5.171, -3.844, 19.222], [-1.205, -1.063, 19.093], [-9.02, -10.745, 19.309], [-4.83, -8.399, 19.321], [-8.811, -6.356, 19.267]]}}], "notes_on_the_results": {"notes": ["in cells 1, 2, 3 and 4 the two interfaces together are rich in the semiconductor's anions, as the search could choose among a face's endings and add atoms; a real contact with fewer to draw on could have another barrier", "the search could add or remove atoms at the chemical potentials given, as if from a reservoir, and the interface energy includes what that gained; had the two crystals been their only source, with pure elements left over, the same cells would give 0.81 J/m², or less if those elements reacted in turn"]}, "run_times": ["structure search with the learned potential PET-MAD, 5 runs (118 to 143 atoms): 519 to 690 s each on 16 vCPUs (AMD EPYC).", "r²SCAN relaxation in our DFT code, 4 runs (118 to 142 atoms): 133 to 470 s each on 16 vCPUs (AMD EPYC, Intel Xeon).", "r²SCAN single point in our DFT code (132 atoms): 1,188 s on 16 vCPUs (Intel Xeon).", "r²SCAN single point in our DFT code, 3 runs (118 to 142 atoms): 183 to 257 s each on 16 vCPUs (Intel Xeon)."]}